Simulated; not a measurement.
{"film": "amorphous Hf₂Si₂O₅N₂", "gas": "H₂O", "bond": "Si–N", "reaction": "Si–N + H₂O → Si–OH + H–N", "method": "Plane-wave PAW DFT in VASP 6.6.1, at Γ, in fixed periodic cells with one molecule and no spin. The learned potential PET-MAD, with D3(BJ), proposed paths from each bond's roomiest sides, chose the bonds that DFT repeats, and chose the optimiser's steps. r²SCAN+rVV10 converged every minimum and saddle on its own forces at 400 eV, and relaxed down both sides of each saddle. Vibrations, and the energies that an outcome or a doubt quotes, are also at those settings. The other energies are single points at those structures, at 600 eV and with harder PAW datasets for most non-metals, in r²SCAN+rVV10, r²SCAN, rev-vdW-DF2 and PBE0-D3(BJ), of which the last three may prefer other structures. The top and the products were also tried as a triplet and with opposed spins, in r²SCAN+rVV10.", "cells": "The film is modelled by 6 periodic cells, with no surface, which were chosen from 12 for a low energy, a wide gap and few dangling bonds. First the learned potential PET-MAD-S 1.6 quenched them from the melt at a median of about 70 K/ps, with springs to keep hot anions from pairing. r²SCAN, in an earlier build of our DFT code, then aged each by keeping whichever of over 100 local disturbances lowered it, and r²SCAN+rVV10 relaxed it to zero stress. This record uses 3 of them, with their atoms relaxed again in VASP.", "atoms_in_a_cell": {"Hf": 20, "N": 20, "O": 50, "Si": 20}, "check_against_measurements": "These reactions missed our check against the literature, which is thin, and covers only H₂O and H₂ at Si–O, Ge–O, Si–Si and Si–N. With zero-point energies, r²SCAN+rVV10's lowest energies of reaction were 0.5 to 1.6 eV under four measured enthalpies, in silica, a sodium silicate and amorphous silicon, with one sign right. That mean error of 1.1 eV, or 530% of their size, misses both our first mark of 35% and the looser 0.3 eV that replaced it. Looking afterwards, we found each measured value between our lowest and typical ones, so these quickly made cells' most strained bonds are probably weaker than those that such measurements see. Only two of three measured orders were right, as H₂ came out harder to free from silicon than from its nitride. Two barriers met their mark of 25% on average, which says little: H₂'s release from silicon was 36% too high, and SiO₂'s typical barrier for H₂O matched a value that a model only extrapolates from the growth of cracks.", "known_errors": "In 14 such reactions of small molecules, all four functionals put the top too low against CCSD(T), by 0.16 to 0.23 eV on average (12 to 18%). So their agreement doesn't bound the error, and a rate may be 10³ to 10⁴ times too high at 25 °C, though tunnelling would raise the true one. Their energies of reaction were 0.03 to 0.05 eV off (4 to 8%). At 26 bonds in films, none of them a sulphide or selenide, our second DFT code agreed in r²SCAN+rVV10 to about 0.01 eV (1 to 2%). So did a 2×2×2 mesh, but for In₂O₃ and silicon's Si–Si, where it was 0.05 to 0.08 eV higher (3 to 13%). The search can miss the molecule's lowest pose near a bond, which leaves a barrier too low. The rest is by the learned potential. In a cell twice as wide, tops moved by 0.05 eV on average (3%) and products by 0.08 eV (13%), mostly down. The choice of random bonds leaves a typical value unsure by about 0.2 eV (11% of a top, and 27% of an energy of reaction), and a lowest value depends on these cells' few most strained bonds. The search is less sure in a film with a metal. In three of six such cases, twice the effort found a top or products 0.3 to 0.4 eV lower (about half the lowest values' mean size). It moved medians by up to 0.4 eV (45% of their mean size) for H₂O, and by up to 1.9 eV (160%) for HBr in Al₂O₃, so a large molecule's typical values in a dense film mean little.", "definitions": "The molecule H–Y splits across one of the film's bonds M–X, to give M–Y and X–H. Here M is Si, X is N, and Y is the molecule's O. In a silicate X may have no second Si, so that the reaction there cuts no bridge between two Si. Energies over the free gas include the strain of making room in a cell of fixed volume, which a surface would spare, and which can outweigh the bonds' own energies in a dense film or for a large molecule. The molecule reacts alone, inside the film. A second molecule, a surface, a charge or a radical can lower the barrier greatly. Other reactions, as where H goes to an atom that isn't bonded to M, weren't searched, and may be easier or end lower. These products too may lie lower once they have moved further apart. The top is the path's highest saddle, and the barrier counts from the lowest minimum found before it, which is usually the intact molecule near the bond or bound to M. Its way through the film to that minimum isn't included, and may be the slower step. The potential also proposed other forms of the molecule and of the products near the path's two ends, and the ways between those and the path weren't followed. The energy of reaction is that of the products' lowest form found. Where the film relaxed lower once the gas was taken away, energies count from that. Rates are for one bond, by harmonic transition-state theory, with no tunnelling or back reaction. Only the molecule, M, X and X's own H vibrate, none more softly than 60 cm⁻¹. A prefactor goes with the barrier as given, and so holds the zero-point term. The rate at 1 bar is the rate once there times the chance that a molecule is there, in equilibrium with an ideal gas, and free energies have each gas at 1 bar. The film needn't last at these temperatures.", "search": "The cells have 92 such bonds. The potential searched 24 at random, and 24 more whose tops or products were their cell's lowest in a quicker look at the rest. At the random ones it found a saddle at 11, products that didn't last at 8, other bonds reacting too or instead at 3, the molecule splitting at another bond first at 1 and no path at 1. Those counts aren't DFT's.", "summary_eV": {"the lowest top over the free gas": {"r²SCAN+rVV10": -0.28, "r²SCAN": -0.01, "rev-vdW-DF2": -0.12, "PBE0-D3(BJ)": -0.2}, "the barrier at the bond with the lowest top": {"r²SCAN+rVV10": 0.17, "r²SCAN": 0.17, "rev-vdW-DF2": 0.13, "PBE0-D3(BJ)": 0.21}, "the lowest energy of reaction": {"r²SCAN+rVV10": -2.39, "r²SCAN": -2.15, "rev-vdW-DF2": -2.06, "PBE0-D3(BJ)": -2.32}, "a typical top over the free gas": {"r²SCAN+rVV10": 1.58, "r²SCAN": 1.84, "rev-vdW-DF2": 1.58, "PBE0-D3(BJ)": 1.68, "note": "It's over 3 bonds. The potential found a path of this reaction's own at only 11 of 24 random bonds. M and X stay bonded at 3 of them. A doubt at one of them: The path's own end is only 0.07 eV under its top, so the way on to the products' lowest form may pass higher."}, "a typical barrier": {"r²SCAN+rVV10": 2.71, "r²SCAN": 2.71, "rev-vdW-DF2": 2.55, "PBE0-D3(BJ)": 2.72, "note": "It's over 3 bonds. The potential found a path of this reaction's own at only 11 of 24 random bonds. M and X stay bonded at 3 of them. A doubt at one of them: The path's own end is only 0.07 eV under its top, so the way on to the products' lowest form may pass higher."}, "a typical energy of reaction": {"r²SCAN+rVV10": 0.45, "r²SCAN": 0.72, "rev-vdW-DF2": 0.44, "PBE0-D3(BJ)": 0.57, "note": "It's over 3 bonds. The potential found a path of this reaction's own at only 11 of 24 random bonds. M and X stay bonded at 3 of them."}}, "methods_agree_on": {"the sign of the lowest energy of reaction": true, "the sign of a typical energy of reaction": true, "the order of the bonds' tops": true, "the order of their energies of reaction": true}, "bonds": [{"cell": 1, "atoms_M_and_X": [98, 36], "chosen_for": "being typical", "outcome": "The path has one saddle. The molecule rests on another atom than M, and the barrier includes its move from there, where it may split more easily. The products' lowest form is 0.07 eV under the path's own end. M and X stay bonded in the products.", "over_the_free_gas_and_the_bare_film_eV": {"before the top": {"r²SCAN+rVV10": -0.35, "r²SCAN": -0.07, "rev-vdW-DF2": -0.16, "PBE0-D3(BJ)": -0.26}, "top": {"r²SCAN+rVV10": 2.01, "r²SCAN": 2.29, "rev-vdW-DF2": 2.03, "PBE0-D3(BJ)": 2.11}, "products": {"r²SCAN+rVV10": 0.27, "r²SCAN": 0.55, "rev-vdW-DF2": 0.33, "PBE0-D3(BJ)": 0.36}}, "barrier_eV": {"r²SCAN+rVV10": 2.36, "r²SCAN": 2.36, "rev-vdW-DF2": 2.19, "PBE0-D3(BJ)": 2.37}, "r²SCAN+rVV10": {"zero-point_energies_to_add_eV": {"before the top": 0.13, "top": -0.02, "products": 0.13}, "top's_imaginary_wavenumber_with_the_rest_of_the_film_held_per_cm": 1361, "bare_film": {"M's_neighbours_Å": "O 1.62, O 1.63, N 1.69, O 1.70", "X's_neighbours_Å": "Si 1.69, Si 1.69, Hf 2.00", "angles_at_X_from_M_degrees": [121, 139], "distances_Å": {"M–X": 1.69}, "Bader_charges": {"M": 3.21, "X": -2.1}, "gap_at_Γ_eV": {"r²SCAN+rVV10": 3.65, "PBE0-D3(BJ)": 5.32}}, "before the top": {"distances_Å": {"M–X": 1.68, "M–Y": 3.14, "Y–H": 0.97, "X–H": 4.13}, "Bader_charges": {"M": 3.2, "X": -2.1, "Y": -1.29, "H": 0.63}, "Y's_neighbours_Å": "H 0.97, H 0.99, Hf 2.32", "other_bonds_changed": {"made": {"Hf–O(Y)": 1}}, "gap_at_Γ_eV": {"r²SCAN+rVV10": 3.58, "PBE0-D3(BJ)": 5.27}}, "top": {"distances_Å": {"M–X": 1.79, "M–Y": 1.89, "Y–H": 1.35, "X–H": 1.28}, "Bader_charges": {"M": 3.21, "X": -2.02, "Y": -1.34, "H": 0.52}, "gap_at_Γ_eV": {"r²SCAN+rVV10": 3.61, "PBE0-D3(BJ)": 5.3}}, "products": {"distances_Å": {"M–X": 1.8, "M–Y": 1.75, "Y–H": 3.23, "X–H": 1.04}, "Bader_charges": {"M": 3.22, "X": -1.91, "Y": -1.42, "H": 0.45}, "Y's_neighbours_Å": "H 0.97, Si 1.75, Hf 2.38", "other_bonds_changed": {"made": {"Hf–O(Y)": 1}}, "gap_at_Γ_eV": {"r²SCAN+rVV10": 3.49, "PBE0-D3(BJ)": 5.24}}, "atoms_about_M_at_the_top_Å": "Si(M) 0.00 0.00 0.00; O -1.06 -1.22 0.40; O 0.46 1.56 -0.37; O 0.47 0.21 1.71; N(X) 1.14 -1.00 -0.94; H(H) 0.03 -0.96 -1.56; O(Y) -0.93 -0.01 -1.65; O -1.68 1.40 1.15; H -1.77 -0.48 -1.68; Si -0.79 1.01 2.60; Si 1.74 -0.68 -2.54; O 2.94 -0.98 1.23; Hf 2.83 -2.11 -0.35; N 1.82 0.89 -3.11; N 0.65 -1.38 -3.56; O 3.23 -1.46 -2.39; O -1.82 0.51 -4.33", "rates": {"25 °C": {"log10_prefactor_per_s": 15.2, "log10_rate_once_there_per_s": -24.6, "log10_rate_at_1_bar_per_s": -28.6, "its_range_over_the_methods": [-33.4, -28.6], "free_energy_of_reaction_eV": 0.85}, "400 °C": {"log10_prefactor_per_s": 14.1, "log10_rate_once_there_per_s": -3.5, "log10_rate_at_1_bar_per_s": -10.1, "its_range_over_the_methods": [-12.2, -10.1], "free_energy_of_reaction_eV": 1.5}, "900 °C": {"log10_prefactor_per_s": 13.8, "log10_rate_once_there_per_s": 3.7, "log10_rate_at_1_bar_per_s": -3.6, "its_range_over_the_methods": [-4.8, -3.6], "free_energy_of_reaction_eV": 2.33}}}}, {"cell": 2, "atoms_M_and_X": [97, 39], "chosen_for": "being typical", "outcome": "The path has one saddle. The molecule rests on another atom than M, and the barrier includes its move from there, where it may split more easily. M and X stay bonded in the products.", "over_the_free_gas_and_the_bare_film_eV": {"before the top": {"r²SCAN+rVV10": -1.52, "r²SCAN": -1.28, "rev-vdW-DF2": -1.38, "PBE0-D3(BJ)": -1.44}, "top": {"r²SCAN+rVV10": 1.49, "r²SCAN": 1.77, "rev-vdW-DF2": 1.43, "PBE0-D3(BJ)": 1.62}, "products": {"r²SCAN+rVV10": 0.79, "r²SCAN": 1.08, "rev-vdW-DF2": 0.69, "PBE0-D3(BJ)": 0.96}}, "barrier_eV": {"r²SCAN+rVV10": 3.02, "r²SCAN": 3.04, "rev-vdW-DF2": 2.81, "PBE0-D3(BJ)": 3.05}, "r²SCAN+rVV10": {"zero-point_energies_to_add_eV": {"before the top": 0.09, "top": 0.02, "products": 0.16}, "top's_imaginary_wavenumber_with_the_rest_of_the_film_held_per_cm": 885, "bare_film": {"M's_neighbours_Å": "O 1.63, O 1.68, N 1.69, N 1.72", "X's_neighbours_Å": "Si 1.69, Si 1.76, Si 1.79", "angles_at_X_from_M_degrees": [120, 151], "distances_Å": {"M–X": 1.69}, "Bader_charges": {"M": 3.16, "X": -2.32}, "gap_at_Γ_eV": {"r²SCAN+rVV10": 3.14, "PBE0-D3(BJ)": 4.85}}, "before the top": {"distances_Å": {"M–X": 1.69, "M–Y": 4.66, "Y–H": 1.01, "X–H": 3.49}, "Bader_charges": {"M": 3.16, "X": -2.33, "Y": -1.31, "H": 0.64}, "Y's_neighbours_Å": "H 0.97, H 1.01, Hf 2.30", "other_bonds_changed": {"made": {"Hf–O(Y)": 1}}, "gap_at_Γ_eV": {"r²SCAN+rVV10": 3.24, "PBE0-D3(BJ)": 4.97}}, "top": {"distances_Å": {"M–X": 1.78, "M–Y": 1.88, "Y–H": 1.35, "X–H": 1.19}, "Bader_charges": {"M": 3.16, "X": -2.17, "Y": -1.4, "H": 0.53}, "other_bonds_changed": {"made": {"Hf–O": 1}}, "gap_at_Γ_eV": {"r²SCAN+rVV10": 3.16, "PBE0-D3(BJ)": 4.93}}, "products": {"distances_Å": {"M–X": 1.82, "M–Y": 1.73, "Y–H": 2.71, "X–H": 1.03}, "Bader_charges": {"M": 3.19, "X": -2.01, "Y": -1.48, "H": 0.43}, "Y's_neighbours_Å": "H 0.97, Si 1.73, Si 2.03", "other_bonds_changed": {"made": {"Hf–O": 2, "Si–O(Y)": 1}, "parted": {"Hf–O": 1}}, "gap_at_Γ_eV": {"r²SCAN+rVV10": 3.22, "PBE0-D3(BJ)": 4.97}}, "atoms_about_M_at_the_top_Å": "Si(M) 0.00 0.00 0.00; O 0.66 1.38 -0.73; N 0.21 -1.18 -1.28; N(X) -1.15 -0.82 1.09; O 1.42 0.11 1.08; O(Y) -1.70 0.53 -0.61; H(H) -1.80 -0.59 0.13; H -1.76 0.56 -1.58; Si 0.15 2.80 -0.05; Si 0.25 -0.49 -2.83; Si 0.33 -2.86 -0.77; N -1.14 2.66 0.99; Si -1.07 -2.47 1.69; O -1.08 0.41 -3.14; Si -2.63 -0.53 2.12; N -1.05 -3.34 0.19; O -2.07 0.75 2.97; O 0.19 -2.91 2.62; N -2.40 -2.13 2.72; N -4.20 -0.37 1.49", "rates": {"25 °C": {"log10_prefactor_per_s": 13.5, "log10_rate_once_there_per_s": -37.5, "log10_rate_at_1_bar_per_s": -37.5, "its_range_over_the_methods": [-38.1, -34.0], "free_energy_of_reaction_eV": 1.42}, "400 °C": {"log10_prefactor_per_s": 12.9, "log10_rate_once_there_per_s": -9.7, "log10_rate_at_1_bar_per_s": -9.7, "its_range_over_the_methods": [-10.0, -8.2], "free_energy_of_reaction_eV": 2.09}, "900 °C": {"log10_prefactor_per_s": 12.7, "log10_rate_once_there_per_s": -0.3, "log10_rate_at_1_bar_per_s": -1.8, "its_range_over_the_methods": [-3.0, -1.5], "free_energy_of_reaction_eV": 2.95}}}}, {"cell": 2, "atoms_M_and_X": [109, 38], "chosen_for": "being typical", "outcome": "The path has 2 saddles. The molecule rests on another atom than M, and the barrier includes its move from there, where it may split more easily. With the rest of the film held, the reacting atoms have no unstable vibration at the top, so their softest stands in for it, and any rate is rougher. The products' lowest form is 0.89 eV under the path's own end. M and X stay bonded in the products.", "over_the_free_gas_and_the_bare_film_eV": {"before the top": {"r²SCAN+rVV10": -1.52, "r²SCAN": -1.28, "rev-vdW-DF2": -1.38, "PBE0-D3(BJ)": -1.44}, "top": {"r²SCAN+rVV10": 1.22, "r²SCAN": 1.47, "rev-vdW-DF2": 1.27, "PBE0-D3(BJ)": 1.3}, "products": {"r²SCAN+rVV10": 0.28, "r²SCAN": 0.54, "rev-vdW-DF2": 0.31, "PBE0-D3(BJ)": 0.39}}, "barrier_eV": {"r²SCAN+rVV10": 2.75, "r²SCAN": 2.74, "rev-vdW-DF2": 2.65, "PBE0-D3(BJ)": 2.74}, "r²SCAN+rVV10": {"zero-point_energies_to_add_eV": {"before the top": 0.09, "top": 0.07, "products": 0.12}, "each_step's_start,_saddle_and_end_over_the_path's_start,_at_the_search's_settings,_eV": [[0.0, 2.62, 2.62], [2.62, 2.78, 2.71]], "bare_film": {"M's_neighbours_Å": "O 1.59, O 1.66, N 1.70, N 1.78", "X's_neighbours_Å": "Si 1.70, Si 1.73, Si 1.74", "angles_at_X_from_M_degrees": [122, 123], "distances_Å": {"M–X": 1.7}, "Bader_charges": {"M": 3.18, "X": -2.33}, "gap_at_Γ_eV": {"r²SCAN+rVV10": 3.14, "PBE0-D3(BJ)": 4.85}}, "before the top": {"distances_Å": {"M–X": 1.7, "M–Y": 4.85, "Y–H": 0.97, "X–H": 4.87}, "Bader_charges": {"M": 3.18, "X": -2.33, "Y": -1.32, "H": 0.66}, "Y's_neighbours_Å": "H 0.97, H 1.02, Hf 2.30", "other_bonds_changed": {"made": {"Hf–O(Y)": 1}}, "gap_at_Γ_eV": {"r²SCAN+rVV10": 3.23, "PBE0-D3(BJ)": 4.96}}, "top": {"distances_Å": {"M–X": 1.8, "M–Y": 2.21, "Y–H": 1.81, "X–H": 1.06}, "Bader_charges": {"M": 3.15, "X": -2.1, "Y": -1.34, "H": 0.5}, "other_bonds_changed": {"made": {"Hf–O(Y)": 1}}, "gap_at_Γ_eV": {"r²SCAN+rVV10": 3.2, "PBE0-D3(BJ)": 4.87}}, "products": {"distances_Å": {"M–X": 1.87, "M–Y": 1.78, "Y–H": 3.55, "X–H": 1.03}, "Bader_charges": {"M": 3.17, "X": -2.04, "Y": -1.42, "H": 0.47}, "Y's_neighbours_Å": "H 0.97, Si 1.78, Hf 2.36", "other_bonds_changed": {"made": {"Hf–O(Y)": 1}}, "gap_at_Γ_eV": {"r²SCAN+rVV10": 3.31, "PBE0-D3(BJ)": 4.98}}, "atoms_about_M_at_the_top_Å": "Si(M) 0.00 0.00 0.00; O -1.33 0.14 0.89; O 0.39 -1.58 0.41; N(X) 1.46 0.92 0.54; N 0.38 -0.15 -1.76; H(H) 0.99 1.79 0.18; O(Y) -0.73 2.06 -0.34; H -0.58 2.75 -0.99; Si 1.72 1.61 2.21; Si 3.04 1.08 -0.36; Hf -2.34 1.92 1.17; O -3.54 1.40 -0.41; N 2.95 2.74 -0.78; N 1.86 3.27 1.72; O 2.85 0.85 3.05; O 4.12 1.05 0.80; N -1.30 3.72 1.86; Si 3.05 3.77 0.62", "rates": {"25 °C": {"log10_prefactor_per_s": 12.9, "log10_rate_once_there_per_s": -33.6, "log10_rate_at_1_bar_per_s": -33.6, "its_range_over_the_methods": [-33.6, -31.9], "free_energy_of_reaction_eV": 0.85}, "400 °C": {"log10_prefactor_per_s": 12.8, "log10_rate_once_there_per_s": -7.8, "log10_rate_at_1_bar_per_s": -7.8, "its_range_over_the_methods": [-7.8, -7.1], "free_energy_of_reaction_eV": 1.48}, "900 °C": {"log10_prefactor_per_s": 12.8, "log10_rate_once_there_per_s": 1.0, "log10_rate_at_1_bar_per_s": -0.6, "its_range_over_the_methods": [-1.6, -0.6], "free_energy_of_reaction_eV": 2.28}}}, "doubts": ["Some of these results are doubtful; see the notes after them."], "notes_on_the_results": {"doubts": ["The path's own end is only 0.07 eV under its top, so the way on to the products' lowest form may pass higher."]}}, {"cell": 3, "atoms_M_and_X": [97, 22], "chosen_for": "a low top", "outcome": "The path has one saddle. The barrier counts from another minimum of the molecule's, which lies 0.74 eV under the path's start. That minimum was found close by in another search, which may not be among these runs. The molecule rests on another atom than M, and the barrier includes its move from there, where it may split more easily. The products' lowest form is 0.08 eV under the path's own end. M and X stay bonded in the products.", "over_the_free_gas_and_the_bare_film_eV": {"before the top": {"r²SCAN+rVV10": -0.89, "r²SCAN": -0.64, "rev-vdW-DF2": -0.77, "PBE0-D3(BJ)": -0.81}, "top": {"r²SCAN+rVV10": 0.03, "r²SCAN": 0.3, "rev-vdW-DF2": 0.24, "PBE0-D3(BJ)": 0.19}, "products": {"r²SCAN+rVV10": -0.7, "r²SCAN": -0.43, "rev-vdW-DF2": -0.54, "PBE0-D3(BJ)": -0.57}}, "barrier_eV": {"r²SCAN+rVV10": 0.92, "r²SCAN": 0.94, "rev-vdW-DF2": 1.01, "PBE0-D3(BJ)": 1.0}, "r²SCAN+rVV10": {"zero-point_energies_to_add_eV": {"before the top": 0.13, "top": -0.01, "products": 0.11}, "top's_imaginary_wavenumber_with_the_rest_of_the_film_held_per_cm": 691, "bare_film": {"M's_neighbours_Å": "O 1.60, O 1.64, O 1.69, N 1.69", "X's_neighbours_Å": "Si 1.69, Hf 2.16, Hf 2.16, Hf 2.28", "angles_at_X_from_M_degrees": [95, 97, 138], "distances_Å": {"M–X": 1.69}, "Bader_charges": {"M": 3.18, "X": -1.96}, "gap_at_Γ_eV": {"r²SCAN+rVV10": 3.23, "PBE0-D3(BJ)": 4.96}}, "before the top": {"distances_Å": {"M–X": 1.69, "M–Y": 3.45, "Y–H": 0.99, "X–H": 5.01}, "Bader_charges": {"M": 3.18, "X": -1.96, "Y": -1.38, "H": 0.65}, "Y's_neighbours_Å": "H 0.99, H 0.99, Si 1.97", "other_bonds_changed": {"made": {"Si–O(Y)": 1}}, "gap_at_Γ_eV": {"r²SCAN+rVV10": 3.26, "PBE0-D3(BJ)": 4.99}}, "top": {"distances_Å": {"M–X": 1.74, "M–Y": 2.63, "Y–H": 1.2, "X–H": 1.33}, "Bader_charges": {"M": 3.18, "X": -1.94, "Y": -1.29, "H": 0.57}, "other_bonds_changed": {"made": {"Hf–O(Y)": 2}}, "gap_at_Γ_eV": {"r²SCAN+rVV10": 3.21, "PBE0-D3(BJ)": 4.95}}, "products": {"distances_Å": {"M–X": 1.76, "M–Y": 1.78, "Y–H": 2.42, "X–H": 1.04}, "Bader_charges": {"M": 3.2, "X": -1.8, "Y": -1.43, "H": 0.41}, "Y's_neighbours_Å": "H 0.97, Si 1.78, Hf 2.40", "other_bonds_changed": {"made": {"Hf–O(Y)": 1}}, "gap_at_Γ_eV": {"r²SCAN+rVV10": 3.26, "PBE0-D3(BJ)": 5.0}}, "atoms_about_M_at_the_top_Å": "Si(M) 0.00 0.00 0.00; O -1.16 -0.76 -0.81; O 0.99 1.17 -0.58; O -0.62 0.72 1.36; N(X) 1.17 -1.10 0.66; H(H) 1.28 -1.53 -0.59; H 0.99 -0.75 -2.13; O(Y) 1.05 -1.65 -1.76; Si -1.46 2.21 1.19; Hf 0.51 -0.50 2.87; Hf 2.99 0.14 0.55; Hf -1.25 -2.69 -1.45; O -0.51 -2.26 2.56; N 2.39 0.55 2.65; O 0.04 -3.61 -0.09; Hf 1.30 -3.19 1.50; O 3.85 -0.17 -1.20; O 1.92 -2.00 3.20; O -0.32 -2.98 -3.35; Hf 1.88 -2.97 -3.28; O 3.53 -2.67 -1.99; N 3.10 -0.98 -3.77", "rates": {"25 °C": {"log10_prefactor_per_s": 15.2, "log10_rate_once_there_per_s": -0.3, "log10_rate_at_1_bar_per_s": -0.3, "its_range_over_the_methods": [-1.8, -0.3], "free_energy_of_reaction_eV": -0.14}, "400 °C": {"log10_prefactor_per_s": 14.1, "log10_rate_once_there_per_s": 7.2, "log10_rate_at_1_bar_per_s": 4.7, "its_range_over_the_methods": [2.6, 4.7], "free_energy_of_reaction_eV": 0.49}, "900 °C": {"log10_prefactor_per_s": 13.8, "log10_rate_once_there_per_s": 9.9, "log10_rate_at_1_bar_per_s": 4.9, "its_range_over_the_methods": [3.7, 4.9], "free_energy_of_reaction_eV": 1.29}}}}, {"cell": 3, "atoms_M_and_X": [109, 40], "chosen_for": "a low top and low products", "outcome": "The path has one saddle. With the rest of the film held, the reacting atoms have no unstable vibration at the top, so their softest stands in for it, and any rate is rougher.", "over_the_free_gas_and_the_bare_film_eV": {"before the top": {"r²SCAN+rVV10": -0.45, "r²SCAN": -0.19, "rev-vdW-DF2": -0.25, "PBE0-D3(BJ)": -0.4}, "top": {"r²SCAN+rVV10": -0.28, "r²SCAN": -0.01, "rev-vdW-DF2": -0.12, "PBE0-D3(BJ)": -0.2}, "products": {"r²SCAN+rVV10": -2.39, "r²SCAN": -2.15, "rev-vdW-DF2": -2.06, "PBE0-D3(BJ)": -2.32}}, "barrier_eV": {"r²SCAN+rVV10": 0.17, "r²SCAN": 0.17, "rev-vdW-DF2": 0.13, "PBE0-D3(BJ)": 0.21}, "r²SCAN+rVV10": {"zero-point_energies_to_add_eV": {"before the top": 0.1, "top": 0.03, "products": 0.13}, "bare_film": {"M's_neighbours_Å": "O 1.62, O 1.64, O 1.64, N 1.78", "X's_neighbours_Å": "Si 1.73, Si 1.75, Si 1.78", "angles_at_X_from_M_degrees": [116, 120], "distances_Å": {"M–X": 1.78}, "Bader_charges": {"M": 3.21, "X": -2.3}, "gap_at_Γ_eV": {"r²SCAN+rVV10": 3.23, "PBE0-D3(BJ)": 4.96}}, "before the top": {"distances_Å": {"M–X": 1.91, "M–Y": 1.84, "Y–H": 0.98, "X–H": 2.11}, "Bader_charges": {"M": 3.23, "X": -2.28, "Y": -1.41, "H": 0.66}, "Y's_neighbours_Å": "H 0.98, H 1.04, Si 1.84", "gap_at_Γ_eV": {"r²SCAN+rVV10": 3.26, "PBE0-D3(BJ)": 5.0}}, "top": {"distances_Å": {"M–X": 2.35, "M–Y": 1.72, "Y–H": 0.99, "X–H": 1.8}, "Bader_charges": {"M": 3.2, "X": -2.21, "Y": -1.46, "H": 0.68}, "gap_at_Γ_eV": {"r²SCAN+rVV10": 3.24, "PBE0-D3(BJ)": 4.98}}, "products": {"distances_Å": {"M–X": 3.36, "M–Y": 1.61, "Y–H": 2.09, "X–H": 1.02}, "Bader_charges": {"M": 3.25, "X": -2.04, "Y": -1.51, "H": 0.51}, "Y's_neighbours_Å": "H 0.99, Si 1.61", "gap_at_Γ_eV": {"r²SCAN+rVV10": 3.2, "PBE0-D3(BJ)": 4.93}}, "atoms_about_M_at_the_top_Å": "Si(M) 0.00 0.00 0.00; O -0.79 -1.19 -0.83; O -1.09 0.56 1.11; O -0.05 1.25 -1.13; O(Y) 0.83 -1.04 1.08; H(H) 1.76 -1.09 0.74; N(X) 2.32 0.37 -0.17; H 0.60 -1.91 1.92; O 1.37 1.79 1.89; Si 2.70 1.07 1.30; Si 3.06 0.96 -1.53; O 2.51 -2.22 -1.71; O 0.53 -2.89 2.51; N 2.59 0.16 -2.99; N 3.16 0.14 2.61; O 2.91 2.64 -1.58; O 3.79 2.35 1.06; N 2.30 -3.96 0.75; O 4.27 -2.28 1.67; O 4.70 0.98 -1.77", "rates": {"25 °C": {"log10_prefactor_per_s": 13.9, "log10_rate_once_there_per_s": 11.0, "log10_rate_at_1_bar_per_s": 9.1, "its_range_over_the_methods": [4.7, 9.1], "free_energy_of_reaction_eV": -1.8}, "400 °C": {"log10_prefactor_per_s": 13.3, "log10_rate_once_there_per_s": 12.0, "log10_rate_at_1_bar_per_s": 6.3, "its_range_over_the_methods": [4.3, 6.3], "free_energy_of_reaction_eV": -1.15}, "900 °C": {"log10_prefactor_per_s": 13.2, "log10_rate_once_there_per_s": 12.4, "log10_rate_at_1_bar_per_s": 5.5, "its_range_over_the_methods": [4.4, 5.5], "free_energy_of_reaction_eV": -0.32}}}}], "run_times": ["r²SCAN+rVV10 relaxation of the film alone, in VASP, 3 runs (110 atoms): 228 to 423 s each on 16 vCPUs (AMD EPYC, Intel Xeon).", "a search for the reaction's paths with the learned potential PET-MAD and D3(BJ), 3 runs (113 atoms): 9,175 to 9,977 s each on 8 vCPUs (AMD EPYC).", "r²SCAN+rVV10 search for the saddle and its two sides, in VASP, with the learned potential PET-MAD choosing the steps, 5 runs (113 atoms): 2,218 to 4,040 s each on 16 vCPUs (AMD EPYC).", "r²SCAN+rVV10 relaxation of the products, in VASP, with the learned potential PET-MAD choosing the steps, 5 runs (113 atoms): 273 to 475 s each on 16 vCPUs (AMD EPYC, Intel Xeon).", "single points in r²SCAN+rVV10, then rev-vdW-DF2, then r²SCAN, then PBE0-D3(BJ), in VASP, 19 runs (3 to 113 atoms): 158 to 3,557 s each on 16 vCPUs (AMD EPYC, Intel Xeon).", "r²SCAN+rVV10 vibrations of the reacting atoms, by finite differences, in VASP, 20 runs (110 to 113 atoms): 686 to 2,746 s each on 16 vCPUs (AMD EPYC, Intel Xeon).", "r²SCAN+rVV10 single points with no spin, opposed spins and as a triplet, in VASP, 10 runs (113 atoms): 1,031 to 2,699 s each on 16 vCPUs (AMD EPYC, Intel Xeon).", "r²SCAN+rVV10 relaxation of the film once the gas is taken out, in VASP, with the learned potential PET-MAD choosing the steps, 5 runs (110 atoms): 339 to 994 s each on 16 vCPUs (AMD EPYC, Intel Xeon).", "r²SCAN+rVV10 relaxation and vibrations of the free gas, in VASP (3 atoms): 507 s on 16 vCPUs (Intel Xeon)."]}